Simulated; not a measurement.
{"formula": "Y5C2I9", "space_group": "P2_1/c", "property": "Bader charges", "method": {"name": "r²SCAN+rVV10, with Bader's analysis of the density", "program": "our DFT code", "known_error": "In our tests on over 100 crystals, our DFT code's and VASP's mean charges of an element differed by 0.01 e in the median, and by about 0.3 e at most, in perchlorates, where our DFT code's match a calculation with all the electrons."}, "notes": ["Sites are numbered by element in the order of the structure's list, and are given only where an element's atoms differ by 0.05 e or more.", "A Bader charge is not an oxidation state: in a salt it's usually smaller, and in an alloy it also counts how the atoms share the space.", "Our own script averages the atoms' charges, and gives any maximum of the density on a bond between two like atoms of a non-metal or metalloid to those atoms.", "The values leave out spin–orbit coupling."], "caution": "The crystal's structure or ground state is in some doubt; see the notes after the results.", "structure": {"cell": {"a": 10.491, "b": 17.16, "c": 14.014, "beta": 121.21}, "sites": [["Y", "4e", 0.0073, 0.0542, 0.2536], ["Y", "4e", 0.0142, 0.6573, 0.7187], ["Y", "4e", 0.1549, 0.042, 0.0356], ["Y", "4e", 0.2042, 0.6802, 0.5531], ["Y", "4e", 0.3463, 0.5573, 0.8039], ["C", "4e", 0.0704, 0.5304, 0.6645], ["C", "4e", 0.1239, 0.5854, 0.6172], ["I", "4e", 0.0969, 0.0658, 0.6507], ["I", "4e", 0.0991, 0.6893, 0.1427], ["I", "4e", 0.1005, 0.1984, 0.1687], ["I", "4e", 0.2912, 0.1778, 0.967], ["I", "4e", 0.3068, 0.684, 0.9438], ["I", "4e", 0.3123, 0.565, 0.4451], ["I", "4e", 0.3162, 0.0604, 0.4613], ["I", "4e", 0.4776, 0.0662, 0.2388], ["I", "4e", 0.4911, 0.1833, 0.7485]], "relaxed_in": "r²SCAN+rVV10", "starting_structure": "a measured one from the Crystallography Open Database"}, "values": {"mean_charges_e": {"Y": 1.86, "C": -1.54, "I": -0.69}, "charges_of_unlike_sites_e": {"I1": -0.67, "I2": -0.72, "I3": -0.73, "I4": -0.66, "I5": -0.71, "I6": -0.68, "I7": -0.71, "I8": -0.65, "I9": -0.66}, "mean_basin_volumes_Å3": {"Y": 15.8, "C": 16.5, "I": 47.3}}, "ground_state": {"method": "r²SCAN+rVV10", "program": "our DFT code", "energy_above_hull_meV_per_atom": 0, "magnetic_order": "none"}, "notes_on_the_results": {"notes": ["The remaining notes are on the crystal's structure and ground state.", "At its size, the gap in r²SCAN+rVV10 is typically 20 to 40% too narrow, by our tests, and can be under half the real one."]}, "run_times": {"this_property": ["Our DFT code, r²SCAN+rVV10 single point with Bader charges (64 atoms, 20 k-points): 2.8 min on 16 vCPUs (Intel Xeon)."]}}